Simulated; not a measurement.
{"formula": "Sr2LaGaO5", "space_group": "Fmmm", "property": "point defect", "of": {"defect": "V on Ga's site"}, "method": {"name": "HSE06 supercell at one k-point, with the atoms held where r²SCAN left them after a search in PBEsol, and corrected for its size", "program": "VASP 6.6.1, with our DFT code for the band gap and the permittivities, and pydefect 0.10.1 for the correction", "known_error": "Twelve levels of V to Ni in five semiconductors, none an oxide or halide, lay 0.2 eV too near the valence band on average and up to 0.75."}, "notes": ["Charges from +2 to −2 were calculated, in a supercell of 72 atoms whose images lie 9.7 Å apart. There, at one mean-value k-point, away from Γ, VASP relaxed 29 defect structures with PBEsol, and then, with r²SCAN, the best at each charge that the defect held. A relaxation stops, often at its first step in the second functional, once it is predicted to gain under 4 meV more in the first or 8 meV in the second, and that gain is counted. One that runs out of steps may have up to 50 meV left. The size correction (after Kumagai and Oba) uses a static permittivity of 36 to 53 by axis.", "VASP then ran HSE06 on five of the defect's structures and on the perfect cell, with the atoms held. Those are the states that were stable in r²SCAN or might become so, with any other spin that lay lowest in PBEsol but that neither of the two could hold, and the hybrid hasn't tested any other charge. The valence-band top is the perfect cell's highest level, moved by r²SCAN's step from its k-point to the true top, and the gap of 5.0 eV is HSE06's by our DFT code.", "Where V has a partly filled d or f shell, its levels are less sure, since its structures and spins come from semilocal functionals, and a hybrid too can misplace such a shell. Much of the conduction-band bottom lies on La, whose 4f levels r²SCAN misplaces, so the defect's levels are less sure than usual.", "Only the nearest neighbours are listed, so longer bonds may be left out.", "The remaining notes are on the crystal's structure and ground state.", "The gap in r²SCAN is typically 20 to 30% too narrow, by our tests."], "caution": "Some of these results are doubtful; see the notes after them.", "values": {"host_band_gap_eV": 4.99, "stable_charges": [2, 1, 0, -1, -2], "transition_levels": [{"charges": "+2/+1", "above_valence_band_eV": 1.98, "below_conduction_band_eV": 3.01}, {"charges": "+1/0", "above_valence_band_eV": 2.92, "below_conduction_band_eV": 2.07}, {"charges": "0/-1", "above_valence_band_eV": 3.93, "below_conduction_band_eV": 1.06}, {"charges": "-1/-2", "above_valence_band_eV": 4.57, "below_conduction_band_eV": 0.42}]}, "structure": {"cell": {"a": 9.583, "b": 9.702, "c": 11.353}, "sites": [["Sr", "8f", 0.25, 0.25, 0.25], ["Sr", "8g", 0.1734, 0, 0], ["La", "8h", 0, 0.3208, 0], ["Ga", "8i", 0, 0, 0.2486], ["O", "8e", 0.25, 0.25, 0], ["O", "16m", 0, 0.1474, 0.1463], ["O", "16n", 0.1429, 0, 0.356]], "relaxed_in": "r²SCAN", "starting_structure": "a calculated one from the Materials Project"}, "ground_state": {"method": "r²SCAN", "program": "our DFT code", "energy_above_hull_meV_per_atom": 4, "magnetic_order": "none"}, "notes_on_the_results": {"notes": ["As the Fermi level rises through the gap, the defect's charge goes from +2 to +1, then 0, then −1, then −2. (+2/+1) lies 1.98 eV above the valence-band top and 3.01 eV below the conduction-band bottom. (+1/0) lies 2.92 eV above the valence-band top and 2.07 eV below the conduction-band bottom. (0/−1) lies 3.93 eV above the valence-band top and 1.06 eV below the conduction-band bottom. (−1/−2) lies 4.57 eV above the valence-band top and 0.42 eV below the conduction-band bottom.", "Counting from the valence-band top, the study from r²SCAN's energies, in the same gap, has (+2/+1) at 2.43 eV; (+1/0) at 3.16 eV; (0/−1) at 3.98 eV; (−1/−2) at 4.52 eV.", "At a charge of +2, it has 4 O at 1.72 Å, where Ga had 4 O at 1.84 Å. At a charge of +1, with one unpaired electron and 97% of the atoms' spin on one V, it has 4 O at 1.79 Å, where Ga had 4 O at 1.84 Å. At a charge of 0, with two unpaired electrons and 96% of the atoms' spin on one V, it has 4 O at 1.84 to 1.90 Å, where Ga had 4 O at 1.84 Å. At a charge of −1, with three unpaired electrons and 91% of the atoms' spin on one V, it has 4 O at 1.92 to 1.97 Å, where Ga had 4 O at 1.84 Å. At a charge of −2, with four unpaired electrons and 83% of the atoms' spin on one V, it has 4 O at 1.95 to 2.07 Å, where Ga had 4 O at 1.84 Å.", "At a charge of +2, HSE06 leaves a force of 0.8 eV/Å, net of any in the perfect cell, on an atom, so that state might gain up to some tenths of an eV by relaxing.", "HSE06 often makes so wide a gap too narrow, by a few tenths of an eV or, in the widest, by over 2 eV, so levels may lie further from one edge or both than is given, and one just inside the true gap may be missed."]}, "run_times": {"this_property": ["Our DFT code, r²SCAN single point (18 atoms, 32 k-points): 14 s on 4 vCPUs (Intel Xeon).", "Our DFT code, HSE06 single point with band energies (18 atoms, 3×3×3 k-mesh, bands at 2 k-points): 72 s on 16 vCPUs (Intel Xeon).", "Our DFT code, r²SCAN single point with band energies (18 atoms, 75 k-points, bands at 4 k-points): 26 s on 4 vCPUs (Intel Xeon).", "Our DFT code, r²SCAN DFPT Γ-point phonons, permittivity and Born charges with their ground state (18 atoms, 32 k-points, further k-points of its own for the field's response): 35 s on 16 vCPUs (AMD EPYC).", "pydefect, finite-size charge corrections, 30 runs: 2 to 4 s each on 4 vCPUs, summing to 69 s.", "Its runs, timed or not, include those on the perfect crystal, and the semilocal search for the defect's structures."]}}